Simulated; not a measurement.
{"formula": "Cr6MnFe", "space_group": "P4/mmm", "property": "electric field gradients and quadrupole couplings", "method": {"name": "r²SCAN", "program": "dft", "known_error": "In our tests on 74 crystals, none a known magnet or with a U, 83 quadrupole couplings lay typically 10% from the measured ones, but small ones can be far off, and in four salts with nearly degenerate d orbitals Fe's Mössbauer splittings were mostly 1.6 to 3 times too large."}, "notes": ["The gradients are for atoms at rest. Vzz is the tensor's principal value of largest size. A coupling is the size of eQVzz/h, for the isotope's tabulated quadrupole moment Q (Stone, IAEA, INDC(NDS)-0833, 2021). A site's number counts its element's sites in the structure's order.", "The gradients are those of the magnetic state, whose order, uneven filling of the orbitals or slight distortion can give a site a gradient or an asymmetry that the structure's symmetry forbids. Where it makes a site's atoms differ, the largest is given. An NQR line leaves out the hyperfine field of that order, which would split it.", "The remaining notes are on the crystal's structure and ground state.", "r²SCAN puts the magnetic metals Cr, Fe and Co too low in energy beside many of their compounds, so one that has been made can seem unstable, most of all where that element is among its competing phases.", "r²SCAN can give a metal moments that are too large, or that the real one lacks, and can choose the wrong order.", "r²SCAN's large moments on Cr made several metals' volumes over 5% too large in our tests."], "caution": "Some of these results are doubtful; see the notes after them.", "structure": {"cell": {"a": 4.168, "c": 5.893}, "sites": [["Cr", "1a", 0, 0, 0], ["Cr", "1d", 0.5, 0.5, 0.5], ["Cr", "4i", 0, 0.5, 0.247], ["Mn", "1b", 0, 0, 0.5], ["Fe", "1c", 0.5, 0.5, 0]], "relaxed_in": "r²SCAN", "starting_structure": "a calculated one from the Open Quantum Materials Database"}, "values": {"sites": {"Cr1": {"Vzz_1e21_V_per_m2": 0.22, "asymmetry": 0.0, "isotope": "53Cr", "quadrupole_coupling_size_MHz": 0.803, "highest_NQR_line_MHz": 0.402}, "Cr2": {"Vzz_1e21_V_per_m2": -0.63, "asymmetry": 0.0, "isotope": "53Cr", "quadrupole_coupling_size_MHz": 2.28, "highest_NQR_line_MHz": 1.14}, "Cr3": {"Vzz_1e21_V_per_m2": -0.5, "asymmetry": 0.65, "isotope": "53Cr", "quadrupole_coupling_size_MHz": 1.82, "highest_NQR_line_MHz": 0.974}, "Mn": {"Vzz_1e21_V_per_m2": -0.47, "asymmetry": 0.0, "Vzz_axis": "along c", "isotope": "55Mn", "quadrupole_coupling_size_MHz": 3.73, "highest_NQR_line_MHz": 1.12}, "Fe": {"Vzz_1e21_V_per_m2": -0.05, "asymmetry": 0.0}}}, "ground_state": {"method": "r²SCAN", "program": "dft", "energy_above_hull_meV_per_atom": 124, "magnetic_order": "ferrimagnetic"}, "notes_on_the_results": {"notes": ["By Löwdin's projections, Mn's d orbitals hold 5.59 electrons, and dxy + dx²−y² − (dxz + dyz)/2 − dz² is −0.02, with z along the axis of Vzz. These counts move charge from anions to cations, so they compare only between sites with like neighbours, and to about 0.03 electron. A positive imbalance makes Vzz more positive, but uneven p orbitals, which aren't counted, often outweigh it.", "At Cr1, Cr2, Cr3 and Fe, a coarser mesh of k-points may change the gradient by up to a quarter, or by 0.04 × 10²¹ V/m² where it is small."]}, "run_times": {"this_property": ["r²SCAN single point with electric field gradients, 2 runs (8 atoms, spin-polarised): 54 s (1,792 k-points) and 75 s (3,872 k-points) on 16 vCPUs.", "r²SCAN single point (8 atoms, 864 k-points, spin-polarised): 91 s on 4 vCPUs (AMD EPYC).", "Together these used 40 vCPU-minutes."]}}